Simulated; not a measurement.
{"material": "amorphous Ti₀.₉B₀.₁O₁.₁₉N₀.₅₁ on 4H-SiC", "family": "amorphous insulators on GaN and silicon carbide", "design": {"channel": "4H-SiC", "host": "Ti", "guest": "B", "share": 0.1, "nitrogen": 0.3}, "what": "one cell of amorphous Ti₀.₉B₀.₁O₁.₁₉N₀.₅₁", "formula": "Ti36B4N20O48", "method": "Quenched from the melt with the learned potential PET-MAD, which also gave the vibrations, and relaxed with its cell in r²SCAN (our DFT code). The gap with vibrations is from one snapshot, so its difference from the gap at rest is noisy. A gap is at Γ. It passes over one filled level for every 20 anions, and up to as many empty ones that are spread over fewer than ten atoms. The number of empty levels that are passed over is 1 in r²SCAN, 1 in HSE06, and in dielectric-dependent PBE0 1 at rest and 0 in the snapshot. So those four gaps may not all end on the same level. With no empty level passed over in each, and the same filled ones, the gaps would be 2.28, 3.21, 3.28 and 3.02 eV. Our DFT code is version 0.2.0, and VASP is version 6.6.1, in our patched build r10. PET-MAD gives forces in two ways, as the gradient of its energy and by a quicker direct prediction, which needn't agree with it. This cell was quenched with the gradient, and the glasses in the method's own check against measurements with the direct forces. The optical permittivity is from r²SCAN in VASP.", "check_against_measurements": {"summary": "Barriers for holes were compared with 18 photoemission values from three groups, mostly of simple oxides on GaN. A change of insulator within one group's values was 0.63 eV off, against 1.03 eV for predicting no change, but among the metal oxides alone it was hardly better than predicting no change. Barriers for electrons failed the same check (1.6 eV off, no better than no change), and oxynitrides, the interface's own dipole and the other properties are unchecked.", "properties": {"barrier for holes": {"bar": "missed, with an error in a change of 0.63 eV, where 0.5 was allowed and predicting no change gives 1.03", "least_change_taken_as_resolved": "0.65 eV"}}, "failed": {"barrier for electrons": "an error in a change of 1.63 eV, against a bar of 0.50 and 1.60 for predicting no change"}}, "known_limit": "Against 12 measured cases on GaN and SiC, ten of this method's conduction edges were within about 0.8 eV, as often high as low. MgO's was about 3 eV too low, and that of an oxide of Al and Ti 1.5 eV too high. So a change in the barrier for electrons between insulators was no better than predicting none.", "caveats": ["By our own rule, a cell is partly crystallised if its cations' strongest Bragg peak is over half a perfect crystal's. Glassy ones have 0.15 to 0.4 of it, and some lie between.", "The hybrid's gaps of these glasses can miss those of real films by about 2 eV either way. Silica's is 9.9 eV against a measured 8.9 (Afanas'ev and Stesmans, 2000), and MgO's barriers on GaN are 2.3 eV for holes and 0.1 for electrons, against a measured 1.2 and 2.8 (Supardan and colleagues, 2019)."], "quench_ps": 14.7, "partly_crystallised": false, "density_g_cm3": 3.484, "optical_permittivity_zz": 6.044, "gap_ev": {"r2scan": 2.452, "hse06": 3.374, "dielectric_dependent_pbe0": 3.445, "dielectric_dependent_pbe0_with_vibrations": 3.016}, "cations": {"B": {"anions_around": 3.0, "median_bond_angstrom": 1.39}, "Ti": {"anions_around": 5.333, "median_bond_angstrom": 1.966}}, "largest_force_left_ev_angstrom": 0.051, "structure_from_learned_potential": {"lattice_angstrom": [[11.075, 0.0, 0.0], [0.0, 11.075, 0.0], [0.0, 0.0, 11.075]], "sites_fractional": [["Ti", 0.8579, 0.418, 0.7601], ["O", 0.4012, 0.7955, 0.2876], ["N", 0.5985, 0.9023, 0.5572], ["Ti", 0.9251, 0.866, 0.7931], ["Ti", 0.4428, 0.1841, 0.866], ["Ti", 0.4605, 0.7006, 0.9236], ["O", 0.1012, 0.2699, 0.3122], ["Ti", 0.0609, 0.5532, 0.6965], ["Ti", 0.877, 0.4413, 0.4572], ["O", 0.2019, 0.8425, 0.6312], ["Ti", 0.8918, 0.2458, 0.0826], ["N", 0.7043, 0.7772, 0.1287], ["O", 0.5876, 0.2076, 0.2682], ["Ti", 0.624, 0.8032, 0.705], ["Ti", 0.5173, 0.7404, 0.1814], ["Ti", 0.5793, 0.0587, 0.6551], ["Ti", 0.0205, 0.5234, 0.0126], ["O", 0.7948, 0.601, 0.4269], ["Ti", 0.3035, 0.513, 0.0902], ["O", 0.5132, 0.274, 0.9809], ["O", 0.1313, 0.8105, 0.3572], ["N", 0.5386, 0.9889, 0.3158], ["O", 0.3469, 0.19, 0.284], ["Ti", 0.1862, 0.7925, 0.7896], ["O", 0.1651, 0.4155, 0.6778], ["O", 0.5433, 0.158, 0.5214], ["B", 0.3252, 0.0493, 0.5921], ["N", 0.4898, 0.8512, 0.0463], ["O", 0.9262, 0.2739, 0.4851], ["N", 0.4376, 0.624, 0.0898], ["N", 0.9385, 0.782, 0.2171], ["O", 0.0334, 0.7039, 0.0145], ["O", 0.3514, 0.305, 0.7825], ["O", 0.3748, 0.7184, 0.5106], ["Ti", 0.9757, 0.1515, 0.8471], ["O", 0.8196, 0.1987, 0.9272], ["O", 0.5939, 0.1782, 0.794], ["N", 0.1607, 0.5766, 0.1625], ["O", 0.2238, 0.4913, 0.4003], ["Ti", 0.6553, 0.8747, 0.9925], ["O", 0.2552, 0.2049, 0.0902], ["O", 0.0782, 0.8931, 0.8562], ["N", 0.128, 0.2204, 0.8264], ["Ti", 0.354, 0.4486, 0.4911], ["Ti", 0.3341, 0.9151, 0.012], ["O", 0.9126, 0.2638, 0.7252], ["N", 0.9428, 0.0355, 0.4732], ["Ti", 0.8656, 0.7337, 0.0648], ["N", 0.9035, 0.5054, 0.6169], ["B", 0.4091, 0.6631, 0.6189], ["O", 0.6187, 0.9453, 0.795], ["O", 0.3009, 0.382, 0.1987], ["B", 0.7587, 0.4859, 0.1128], ["O", 0.9437, 0.0333, 0.7353], ["O", 0.3643, 0.997, 0.4818], ["Ti", 0.9855, 0.9032, 0.3506], ["N", 0.0153, 0.3641, 0.0867], ["O", 0.4925, 0.4774, 0.4093], ["O", 0.193, 0.6216, 0.7877], ["O", 0.8328, 0.8473, 0.929], ["N", 0.3223, 0.8056, 0.8868], ["N", 0.6766, 0.5085, 0.2139], ["Ti", 0.2021, 0.7492, 0.4971], ["N", 0.2132, 0.4394, 0.9594], ["N", 0.7484, 0.3566, 0.0787], ["O", 0.6077, 0.7206, 0.3484], ["O", 0.0158, 0.1428, 0.0132], ["O", 0.4669, 0.7263, 0.7053], ["Ti", 0.7782, 0.7668, 0.3063], ["Ti", 0.1103, 0.7448, 0.1665], ["Ti", 0.9769, 0.1652, 0.3433], ["Ti", 0.2931, 0.4759, 0.8114], ["N", 0.8761, 0.8014, 0.4601], ["O", 0.7477, 0.0911, 0.6001], ["Ti", 0.2273, 0.2553, 0.6795], ["Ti", 0.778, 0.9382, 0.5047], ["O", 0.209, 0.8603, 0.1126], ["Ti", 0.4756, 0.8699, 0.4179], ["O", 0.2148, 0.1042, 0.603], ["Ti", 0.6797, 0.0556, 0.2324], ["O", 0.9764, 0.7191, 0.7228], ["N", 0.9787, 0.4902, 0.8444], ["O", 0.4064, 0.0601, 0.6866], ["Ti", 0.6724, 0.2863, 0.9229], ["Ti", 0.6392, 0.5451, 0.3693], ["O", 0.6966, 0.657, 0.6413], ["Ti", 0.1417, 0.2747, 0.9934], ["O", 0.0286, 0.0326, 0.2588], ["N", 0.8308, 0.1981, 0.2433], ["O", 0.7047, 0.4114, 0.8285], ["O", 0.4228, 0.5409, 0.8741], ["O", 0.7238, 0.3846, 0.4109], ["O", 0.3302, 0.3001, 0.5391], ["O", 0.6792, 0.0262, 0.0736], ["Ti", 0.4666, 0.1282, 0.3812], ["O", 0.979, 0.477, 0.3384], ["O", 0.6182, 0.7343, 0.8828], ["O", 0.1084, 0.6338, 0.5472], ["Ti", 0.7022, 0.3215, 0.2518], ["Ti", 0.8457, 0.685, 0.5892], ["B", 0.3021, 0.2545, 0.1923], ["N", 0.7689, 0.9393, 0.3268], ["N", 0.8518, 0.5634, 0.0669], ["O", 0.8033, 0.8504, 0.6691], ["Ti", 0.1277, 0.4328, 0.2829], ["O", 0.3756, 0.5438, 0.634], ["O", 0.3709, 0.059, 0.9399], ["Ti", 0.8992, 0.1432, 0.595]]}, "structure_after_r2scan": {"lattice_angstrom": [[11.154, -0.146, 0.488], [-0.146, 10.939, 0.227], [0.488, 0.227, 11.023]], "sites_fractional": [["Ti", 0.8741, 0.4077, 0.7447], ["O", 0.3819, 0.7827, 0.3348], ["N", 0.6028, 0.9115, 0.584], ["Ti", 0.9396, 0.8625, 0.7789], ["Ti", 0.4394, 0.1924, 0.8618], ["Ti", 0.4616, 0.7022, 0.95], ["O", 0.0869, 0.2631, 0.2883], ["Ti", 0.0792, 0.5712, 0.6647], ["Ti", 0.8651, 0.4465, 0.4435], ["O", 0.2487, 0.8472, 0.6471], ["Ti", 0.8641, 0.238, 0.061], ["N", 0.716, 0.779, 0.1415], ["O", 0.5709, 0.2006, 0.2599], ["Ti", 0.6382, 0.8009, 0.7379], ["Ti", 0.4957, 0.7446, 0.2078], ["Ti", 0.5751, 0.0803, 0.6359], ["Ti", 0.0091, 0.5131, 0.986], ["O", 0.7787, 0.6017, 0.4249], ["Ti", 0.3061, 0.5057, 0.0834], ["O", 0.5044, 0.2876, 0.9682], ["O", 0.145, 0.8519, 0.4042], ["N", 0.5151, 0.9778, 0.3], ["O", 0.3267, 0.1678, 0.2762], ["Ti", 0.2107, 0.7938, 0.8017], ["O", 0.1855, 0.4256, 0.6698], ["O", 0.5455, 0.1511, 0.4973], ["B", 0.3217, 0.0469, 0.6026], ["N", 0.4925, 0.8535, 0.0636], ["O", 0.9025, 0.2745, 0.4612], ["N", 0.4346, 0.6237, 0.1176], ["N", 0.9465, 0.7718, 0.2187], ["O", 0.042, 0.6901, 0.0028], ["O", 0.3498, 0.3152, 0.7875], ["O", 0.434, 0.7364, 0.5405], ["Ti", 0.9784, 0.1505, 0.8309], ["O", 0.823, 0.2314, 0.8858], ["O", 0.5905, 0.1865, 0.7803], ["N", 0.174, 0.573, 0.1698], ["O", 0.2028, 0.4523, 0.4153], ["Ti", 0.6607, 0.8835, 0.9913], ["O", 0.2331, 0.1919, 0.0904], ["O", 0.0827, 0.8851, 0.8434], ["N", 0.1328, 0.215, 0.8303], ["Ti", 0.33, 0.4687, 0.5144], ["Ti", 0.3382, 0.9177, 0.0331], ["O", 0.9555, 0.2654, 0.6911], ["N", 0.9435, 0.0352, 0.4615], ["Ti", 0.8646, 0.733, 0.065], ["N", 0.9214, 0.5091, 0.5944], ["B", 0.4379, 0.6691, 0.6483], ["O", 0.6388, 0.9409, 0.8321], ["O", 0.2926, 0.3676, 0.1905], ["B", 0.7445, 0.4835, 0.1017], ["O", 0.9484, 0.0299, 0.7242], ["O", 0.3641, 0.9903, 0.4943], ["Ti", 0.0059, 0.9002, 0.3534], ["N", 0.9833, 0.3525, 0.0676], ["O", 0.4648, 0.5039, 0.4121], ["O", 0.1863, 0.6255, 0.7871], ["O", 0.8445, 0.8394, 0.9226], ["N", 0.3236, 0.8033, 0.9177], ["N", 0.6663, 0.504, 0.211], ["Ti", 0.2687, 0.7898, 0.4868], ["N", 0.1889, 0.4308, 0.9619], ["N", 0.7245, 0.3542, 0.0677], ["O", 0.6022, 0.7176, 0.3532], ["O", 0.9822, 0.1276, 0.9999], ["O", 0.4797, 0.7251, 0.7456], ["Ti", 0.7785, 0.7656, 0.3102], ["Ti", 0.105, 0.7302, 0.1456], ["Ti", 0.9593, 0.16, 0.318], ["Ti", 0.2816, 0.4784, 0.8191], ["N", 0.8767, 0.8034, 0.4525], ["O", 0.7513, 0.0985, 0.603], ["Ti", 0.2384, 0.256, 0.6806], ["Ti", 0.7826, 0.9405, 0.513], ["O", 0.204, 0.8636, 0.1373], ["Ti", 0.5352, 0.8604, 0.4352], ["O", 0.2148, 0.1067, 0.6075], ["Ti", 0.6708, 0.0488, 0.2346], ["O", 0.9856, 0.7195, 0.6867], ["N", 0.9816, 0.4907, 0.8222], ["O", 0.4001, 0.0746, 0.6908], ["Ti", 0.6665, 0.3016, 0.9065], ["Ti", 0.6254, 0.5334, 0.3703], ["O", 0.6974, 0.657, 0.6555], ["Ti", 0.123, 0.2615, 0.9964], ["O", 0.0114, 0.0278, 0.2387], ["N", 0.809, 0.1912, 0.2349], ["O", 0.7123, 0.4254, 0.8047], ["O", 0.3901, 0.5458, 0.915], ["O", 0.7036, 0.3822, 0.4087], ["O", 0.349, 0.3115, 0.5444], ["O", 0.6911, 0.0319, 0.0717], ["Ti", 0.4431, 0.1102, 0.3693], ["O", 0.9717, 0.4816, 0.3221], ["O", 0.6263, 0.7243, 0.9063], ["O", 0.1952, 0.6416, 0.539], ["Ti", 0.6886, 0.3152, 0.2504], ["Ti", 0.845, 0.6821, 0.5858], ["B", 0.2821, 0.238, 0.1884], ["N", 0.7229, 0.9299, 0.3546], ["N", 0.8434, 0.5609, 0.0505], ["O", 0.8075, 0.8487, 0.671], ["Ti", 0.13, 0.43, 0.2862], ["O", 0.3933, 0.5515, 0.6573], ["O", 0.3745, 0.0599, 0.9468], ["Ti", 0.9043, 0.1503, 0.5794]]}, "run_times": ["r²SCAN and HSE06 on the channel's crystal in our DFT code (8 atoms): 8 s on 16 vCPUs (Intel Xeon).", "melt and quench of the insulator on the channel with PET-MAD, 10 runs (286 atoms): 912 to 1,858 s each on 16 vCPUs (AMD EPYC, Intel Xeon).", "r²SCAN relaxation of the stack in our DFT code, 10 runs (382 atoms): 251 to 550 s each on 16 vCPUs (AMD EPYC, Intel Xeon).", "melt, quench and vibrations of the glass with PET-MAD, on its energy's gradient, 6 runs (108 atoms): 3,358 to 4,838 s each on 4 vCPUs (AMD EPYC).", "r²SCAN relaxation of the glass in our DFT code, 6 runs (108 atoms): 186 to 357 s each on 16 vCPUs (AMD EPYC, Intel Xeon).", "levels of the glass in our DFT code, once with HSE06 and twice with dielectric-dependent PBE0, 6 runs (108 atoms): 272 to 725 s each on 16 vCPUs (AMD EPYC, Intel Xeon)."]}